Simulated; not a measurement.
{"film": "Cu", "face": "Cu(111)", "precursor": "[CuCl]3", "co_reactants": ["SiH4"], "about": "A calculated cycle of thermal atomic layer deposition (ALD), in growth on one face of the film itself, so it says nothing of nucleation on another material. Its values are calculated, and use a measurement only where they say so. The precursor and the process may never have been tried, and volatility wasn't calculated. * marks an adsorbed species, (g) a gas and (s) a solid. Formulas show which atoms are joined, and no multiple bonds.", "caveat": "In rev-vdW-DF2's tests of this slab with Cl, CO and an adatom, a finer k-mesh than the energies' moved an energy of adsorption by up to 0.02 eV (1.4%), a wider cell (where the site was the same) by 0.03 eV (2.2%), and more held layers by 0.04 eV (3.0%), where the percentages are of those energies' mean size.", "series": ["Thermal ALD on Cu(111) with SiH4, in which the metal's precursor changes", "Thermal ALD on Cu(111) from [CuCl]3, in which the co-reactant changes", "Thermal ALD from [CuCl]3 and SiH4, in which the film or its face changes"], "conditions": "[CuCl]3 at 10 Pa for 2 s, then SiH4 at 100 Pa for 10 s, each followed by 5 s in vacuum. Single CuCl units are in equilibrium with larger molecules, which are taken to land as such units with no barrier.", "method": {"slab": "The slab was cut from the crystal at rev-vdW-DF2's lattice (a = 3.608 Å), and is 6.2 Å thick, with its lowest 50% of atoms held.", "dft": "Plane-wave PAW DFT in our DFT code. Each adsorbed fragment and each step was calculated alone on a slab about 11 to 14 Å wide. Learned potentials proposed poses and paths, and rev-vdW-DF2 gave the structures and the adsorbates' harmonic vibrations. r²SCAN+rVV10, optB88-vdW and RPBE are single points on those. optB88-vdW is close kin to rev-vdW-DF2, so their agreement shows little. RPBE has no dispersion, and can leave a molecule unbound on those structures, which acts as a false barrier to its landing, so its kinetics means little for bulky precursors.", "network": "The steps were listed by rule: the loss of each ligand, the scissions of small fragments, chosen transfers of H and of ligands, and the ways to volatile products. A step outside that list may be faster. A metal complex or silane that any of our cycles doses is taken only in the pose in which it lands, even where a step makes it on the face. Some have a form that is lower by 0.2 to about 2 eV, so such a step can be far too slow.", "rates": "Harmonic transition-state theory, on the adsorbates' own modes less a saddle's lowest, with those under 50 cm⁻¹ raised to that, and ideal gases with their full entropy. There's no tunnelling, and equivalent paths count once. Diffusion and a molecule's landing in its adsorbed state are assumed to have no barrier. An atom joins or leaves a solid, with no barrier, as a bare adatom. On a flat face a lone one usually lies well above the solid, so the last ligand may leave more easily at a real step or island. A metal atom can also do so with one of the face's O, as at a kink, and in a further run with one halogen. Either can give etching, which may or may not be real. Where DFT's layers of a compound film's own elements, or of Al or Zn, gather into islands, atoms also pass straight between those and the solids, which can speed etching as well as growth, though a step's values are a lone adatom's. Other atoms first have to leave theirs.", "simulation": "Our own mean-field rate equations, with 15 sites a nm² and nothing fitted to measurements, ran from the clean face for up to 100 cycles. Residues can go on building up for thousands, so even a growth that isn't marked as still changing may later fall, or stop. By-products never return, one with a metal, Si or B but no C or H leaves no faster than its vapour pressure in that functional allows (where it isn't also a reactant, and the calculated solids and 100 Pa of O2 can make it up; RPBE's is often many powers of ten above the others', and can give false etching), and the face keeps its structure. In a cycle, residues stay on top and block the face, and a solid that their chemical potentials favour is only noted. The precursor was also run by itself, on the steps that all its cycles on this face share, and once more with its metal's carbides, nitrides, oxides and phosphides free to grow and one atomic layer of the film within reach. Any carbon of its own can also become graphite, with no barrier, in a third such run, and in no other. In those three its own O, and its N except on a nitride, are crowded as its other fragments are. No other solid has a surface of its own, so the model can miss the growth of an oxide that ends a real window. The cycles ended sooner only where they repeated exactly, or were very slow to integrate. Any others are marked as still changing if their deposit varied by over 5% plus 0.005 atoms a nm² in the last 30, unless they swing. A swing's mean can depend on the time steps. Si or B that nothing takes up stays adsorbed, so its dose limits itself by assumption. Bare foreign adatoms that are under 1e-20 a site name no solid, unless the face also holds islands of them, or bare carbon chains.", "crowding": "A fragment's binding weakens as in DFT's layers of it, or of one with the same two or more atoms other than H, and steeply beyond the densest, which a small cell can make too sharp for a large ligand. Any other, and NH3, is raised by the layer's spreading pressure times its van der Waals footprint, and if it's volatile by at most its binding. Any attraction in DFT's layers is left out, unless single atoms gather into islands. A gas with a calculated vapour pressure counts as volatile above 1e-4 Pa, a sharp switch that can itself start or stop the growth. Only this cycle's own layers lend their curves, so another cycle on this face may crowd the same fragment differently. A molecule that may lie on top of the layer takes almost no room, so one that evaporates slowly can pile up past a layer. A metal complex's saddle is raised as its reactants are, and any other by the mean of its two sides. There are no hydrogen bonds between unlike species, so NH3 and H2O are hindered too much. In 5678 of our rev-vdW-DF2 calculations of a fragment or a saddle in a layer of another, made after this rule was chosen, the mean rise was 0.52 eV, and 0.80 eV by this rule, whose mean error was 0.50 eV (77% of the rises' mean size). 40% of those layers were of O, CO, Cl or F, and 75% on pure metals. A full layer can jam, since a step's products need their whole size in it, which can give a false lack of growth. Growth can be very sensitive to those sizes: making one residue 7% smaller cut one cycle's a hundredfold, and giving fragments that differ only in H their own sizes, in place of one, moved some onsets by over 200 K, in several functionals alike. The model also assumes that H crowds only H, that bare metal atoms crowd only each other, that a co-reactant's own O, N, halogen, Si, B, Al or Zn species crowd only each other (but for O beside a halide or oxide precursor), and that all the rest crowd each other. In DFT's layers those groups do crowd each other. The assumption stands in for a real layer's defects and for reactions on top of it, so the groups' amounts can add up to more than a real face holds. One further run has a single group."}, "checks_against_measurements": ["This model missed our pass mark against published processes (70% of each outcome right, and temperatures within 50 K, better than guessing their median and 75% in order). So did an earlier version, whose cases guided its changes. It ran at its own doses, on flat faces, and is fitted to no case, but wasn't built blind to any. Growth counted, self-limited or not, at any temperature that the paper tried, unless one foreign solid stayed favoured. The figures are rev-vdW-DF2's. Its new cases are too few for a pass. Of 6 processes that grew the metal, it grew it in 3, but all of those are just old cases with one more dose. In 6 that grew an oxide or a nitride, it grew no metal, but nothing else either. For 7 precursors, its temperatures of decomposition were a mean 219 K from the published ones (42% of the absolute temperature; +162 K with its sign), or 120 K (23%; +40 K) if their carbon can become graphite, against 85 K for guessing their median. Many of the published ones are only upper bounds, and one is disputed. On the old cases, which are no test of the changes, it grew the metal in 19 of the 24 that did (RPBE in 4, and rev-vdW-DF2 in 2 if every adsorbate crowds every other), and wrongly in 3 of the 11 that didn't. It was off by 78 K (16%; +58 K) in 18 lowest reported temperatures of growth, against 47 K for guessing, and by 267 K (50%; +255 K) in 8 of decomposition, or 126 K (24%; +37 K) with graphite, against 86 K. Temperatures outside 50 to 650 °C count as those ends, and without graphite 9 of the 15 precursors didn't decompose below 650 °C. Most of the processes that grew the metal burn the ligands of Ru, Rh or Ir, and none confirms the model's growth from a chloride, or of a silicide or an aluminide.", "The model also missed our pass mark on published processes for Co, Cu, Ni, Pt, W and four nitrides, with no silicide or aluminide among them. They were listed beforehand, but the model was then changed after runs on closely related cycles, and a few weren't calculated. In rev-vdW-DF2 it grew the metal in 13 of 15 that did (7 if every adsorbate crowds every other, and 4 in RPBE), though two of those were only a Cu precursor's own decomposition. The count stayed at 13 until more of nitrogen's steps were added, which made it 14, but that came after these results had been seen, so the gain is no test. It grew the metal in just 2 of 12 more that had been set aside as poorer tests. It grew a conducting nitride in 2 of 10 that did, and only from 450 °C. Of 28 that gave an oxide, another nitride or nothing, it wrongly grew the conductor in 11 (4 with that crowding), and nothing in 14. With O₂ or O₃ as the only co-reactant, all 12 processes of Co, Cu, Ni and W really gave oxides, but it gave the metal in 7. It was off by a mean 122 K (23% of the absolute temperature; +89 K with its sign) in 11 lowest reported temperatures of growth, most of all on the nitrides, against 79 K for guessing their median. In 11 temperatures of decomposition, many only bounds and none on Cu or Ni, it was off by 264 K (51%; +264 K), or 135 K (26%; +84 K) with graphite, against 66 K. Those figures count as 650 °C the 2 that didn't grow below that, and the 7 that didn't decompose (1 with graphite).", "Against the tabulated enthalpies of 26 whole reactions of 12 precursors (halides, carbonyls and RuO₄), for each molecule of precursor, the mean absolute error was 1.57 eV (47% of the mean size) in rev-vdW-DF2, 1.59 (47%) in r²SCAN+rVV10, 1.94 (57%) in optB88-vdW and 1.76 (52%) in RPBE. Every one was too far uphill in every method, so the methods' spread doesn't show this error. VASP repeated three of them in all but RPBE, and was a further 0.05 to 0.36 eV uphill (2% to 13% of the error). In rev-vdW-DF2, 93 differences between them of over 0.3 eV (5.1 on average) were 15% off, and 95% had the right sign. So rev-vdW-DF2 missed our pass mark (0.5 eV and 15%). For 3 that burn two precursors' ligands, the mean absolute error was 5.53 eV (8.9% of the mean size) in rev-vdW-DF2, 4.46 (7.1%) in r²SCAN+rVV10, 5.67 (9.1%) in optB88-vdW and 4.88 (7.8%) in RPBE. So rev-vdW-DF2 missed our pass mark (the same).", "Against 15 barriers of small molecules on Ru, Rh, Ir and NiAl, derived from measurements (three are those of functionals that match molecular beams, one of them RPBE), the mean absolute error was 0.41 eV (46% of the mean size) in rev-vdW-DF2, 0.50 (55%) in r²SCAN+rVV10, 0.35 (39%) in optB88-vdW and 0.16 (18%) in RPBE. On average rev-vdW-DF2 put the 7 from the gas 0.56 eV (77%) too low, the 5 splittings on the surface 0.29 eV (31%) too low and the 3 recombinations 0.28 eV (22%) too high. In rev-vdW-DF2, 29 differences between them of over 0.2 eV (0.87 on average) were 58% off, and 86% had the right sign. So rev-vdW-DF2 missed our pass mark (0.2 eV and 25%, with differences under 50% off and 85% right in sign). RPBE met it. Trends between faces are barely tested. No measured case had a halogen, a precursor or a large ligand, or was on Mo or a silicide.", "Against 9 binding energies of H, O and small molecules on Ru, Rh and Ir, derived from measurements, the mean absolute error was 0.33 eV (29% of the mean size) in rev-vdW-DF2, 0.49 (43%) in r²SCAN+rVV10, 0.33 (29%) in optB88-vdW and 0.29 (25%) in RPBE. In rev-vdW-DF2, all of them were too strong. RPBE's error is mostly that of NH₃ and two alkanes, which it binds too weakly or not at all. In rev-vdW-DF2, 7 differences between them of over 0.2 eV (0.61 on average) were 25% off, and 100% had the right sign. So rev-vdW-DF2 missed our pass mark (0.2 eV and 25%, with differences under 50% off and 85% right in sign). Trends between faces are barely tested. No measured case had a halogen, a precursor or a large ligand, or was on Mo or a compound."], "this_network": {"fragments": 22, "steps": {"with a saddle": 26, "with an estimated top": 2, "dropped, since a fragment of theirs falls apart by itself": 1}, "layers": 6}, "how_steps_are_given": "Each functional's list is the reaction energy and the barrier (electronic, in eV), and log10 of the rate constant per second at 200, 300 and 400 °C. All are for the bare face, and count from reactants that lie apart, so crowding changes them. A rate is the constant times each reactant's coverage, and a landing's is for one site at its dose's pressure. The bonds and the prefactor are rev-vdW-DF2's, and the prefactor goes with the electronic barrier at 300 °C. The lists of fastest steps rank only scissions, chosen transfers and desorption, and not additions or most other reverse steps, which may be faster.", "cycle": {"simulation": "rev-vdW-DF2's at 100 °C", "outcome": "self-limited growth, with solid Cu15Si4 favoured", "its last cycle's balance for each Cu atom, to two figures, without traces but with side reactions, which an endless supply of gas can make huge": "0.29 [CuCl]3(g) + 0.51 SiH4(g) → Cu(s) + 0.18 SiH2Cl2(g) + 0.3 SiCl2(g) + 0.8 H2(g)", "route": "One closed route along that cycle's net flows, for one unit of Cu. Others run beside it, so its net reaction needn't be the balance.", "net": {"reaction": "1/3 [CuCl]3(g) + 1/2 SiH4(g) → Cu(s) + 1/2 SiCl2(g) + H2(g)", "electronic energy, and free energy at 200, 300 and 400 °C with each gas at 1 bar, in eV": {"rev-vdW-DF2": [-0.33, -0.73, -0.81, -0.88], "r²SCAN+rVV10": [-0.3, -0.7, -0.77, -0.85], "optB88-vdW": [-0.3, -0.7, -0.77, -0.85], "RPBE": [-0.05, -0.45, -0.52, -0.6]}, "agreement": "The functionals agree on the sign at 300 °C, where they differ by up to 0.29 eV, or 40% of its mean size.", "by_other_methods": {"about": "Enthalpy at 298 K, partly from measurement. The gases and the solid's free atoms are in each method, in Gaussians, with rev-vdW-DF2's vibrations. The atoms condense by their elements' measured enthalpies of sublimation (CRC Handbook, 2000), and a compound forms from its elements in rev-vdW-DF2. It has no spin–orbit coupling, whose lowering of a heavy atom would put deposition further downhill. No rate or simulation uses it. Against the tabulated enthalpies of 12 reductions of gaseous halides and oxides by H₂, the mean absolute error was 0.46 eV (20% of the mean size) in ωB97M-V, 0.55 (23%) in ωB97M(2) and 0.35 (15%) in CCSD(T). So ωB97M-V missed our pass mark (0.5 eV and 15%). On the 26 reactions by which the slabs' methods were checked, the mean absolute error was 0.72 eV (21% of the mean size) in ωB97M-V, 0.85 (25%) in ωB97M(2) and 0.32 (9.4%) in CCSD(T). On the 3 that burn ligands, the mean absolute error was 1.68 eV (2.7% of the mean size) in ωB97M-V, 1.68 (2.7%) in ωB97M(2) and 0.32 (2.1%) in CCSD(T) (on the 1 that gave a value). No scored case had Rh or Ir.", "enthalpy_at_25_°C_eV": {"CCSD(T)": 0.09, "ωB97M-V": -0.13, "ωB97M(2)": 0.1}}}, "doses": [{"dose": "[CuCl]3", "sum": "1/3 [CuCl]3(g) + 1/2 Si* → Cu(s) + 1/2 SiCl2(g)", "steps": [{"step": "[CuCl]3(g) → 3 CuCl*", "times": "1/3", "rev-vdW-DF2": [-1.77, 0.0, 2.9, 3.3, 3.4], "r²SCAN+rVV10": [-2.42, 0.0, 2.6, 3.0, 3.3], "optB88-vdW": [-1.87, 0.0, 2.8, 3.2, 3.4], "RPBE": [-0.22, 0.0, 2.0, 2.0, 2.0]}, {"step": "CuCl* → Cu* + Cl*", "rev-vdW-DF2": [0.05, 0.18, 10.5, 10.8, 11.1], "r²SCAN+rVV10": [0.04, 0.18, 10.4, 10.8, 11.0], "optB88-vdW": [0.07, 0.19, 10.4, 10.8, 11.0], "RPBE": [0.14, 0.25, 9.7, 10.2, 10.5], "bonds_at_the_saddle": "Cu–Cl 3.08 Å", "log10_prefactor": 12.4}, {"step": "Cl* + Si* → SiCl*", "times": "1/2", "rev-vdW-DF2": [-0.25, 0.34, 9.4, 10.0, 10.5], "r²SCAN+rVV10": [-0.13, 0.51, 7.6, 8.5, 9.2], "optB88-vdW": [-0.25, 0.33, 9.5, 10.1, 10.6], "RPBE": [-0.6, 0.29, 9.9, 10.4, 10.8], "bonds_at_the_saddle": "Si–Cl 2.64 Å", "log10_prefactor": 13.0}, {"step": "SiCl* + Cl* → SiCl2*", "times": "1/2", "rev-vdW-DF2": [0.07, 0.38, 8.9, 9.6, 10.1], "r²SCAN+rVV10": [0.28, 0.54, 7.2, 8.2, 8.9], "optB88-vdW": [0.01, 0.37, 9.0, 9.7, 10.2], "RPBE": [-0.11, 0.38, 8.9, 9.6, 10.1], "bonds_at_the_saddle": "Si–Cl 2.69 Å", "log10_prefactor": 13.0}, {"step": "SiCl2* → SiCl2(g)", "times": "1/2", "rev-vdW-DF2": [1.87, 1.87, -2.8, 0.5, 2.7], "r²SCAN+rVV10": [2.37, 2.37, -8.1, -3.9, -1.0], "optB88-vdW": [1.85, 1.85, -2.6, 0.7, 2.9], "RPBE": [1.19, 1.19, 4.5, 6.5, 7.9], "log10_prefactor": 17.0}, {"step": "Cu* → Cu(s)", "reaction_energy_eV": {"rev-vdW-DF2": -0.81, "r²SCAN+rVV10": -0.97, "optB88-vdW": -0.76, "RPBE": -0.7}}]}, {"dose": "SiH4", "sum": "1/2 SiH4(g) → H2(g) + 1/2 Si*", "steps": [{"step": "SiH4(g) → SiH4*", "times": "1/2", "rev-vdW-DF2": [-0.28, 0.0, 5.2, 5.1, 5.0], "r²SCAN+rVV10": [-0.64, 0.0, 5.2, 5.1, 5.1], "optB88-vdW": [-0.17, 0.0, 4.5, 4.3, 4.2], "RPBE": [0.36, 0.36, -1.1, -0.4, 0.2]}, {"step": "SiH4* → SiH3* + H*", "times": "1/2", "rev-vdW-DF2": [-0.46, 0.03, 13.0, 13.1, 13.1], "r²SCAN+rVV10": [-0.52, 0.01, 13.0, 13.1, 13.1], "optB88-vdW": [-0.45, 0.05, 13.0, 13.0, 13.1], "RPBE": [-0.47, 0.04, 13.0, 13.1, 13.1], "bonds_at_the_saddle": "Si–H 1.95 Å", "log10_prefactor": 13.3}, {"step": "SiH3* → SiH2* + H*", "times": "1/2", "rev-vdW-DF2": [0.1, 0.38, 9.1, 9.7, 10.1], "r²SCAN+rVV10": [-0.04, 0.28, 10.1, 10.6, 10.8], "optB88-vdW": [0.18, 0.48, 8.1, 8.8, 9.4], "RPBE": [0.2, 0.5, 7.8, 8.6, 9.2], "bonds_at_the_saddle": "Si–H 2.16 Å", "log10_prefactor": 13.0}, {"step": "SiH2* → SiH* + H*", "times": "1/2", "rev-vdW-DF2": [-0.03, 0.25, 11.1, 11.4, 11.7], "r²SCAN+rVV10": [-0.07, 0.24, 11.1, 11.5, 11.8], "optB88-vdW": [-0.01, 0.28, 10.6, 11.1, 11.4], "RPBE": [-0.03, 0.25, 11.0, 11.4, 11.7], "bonds_at_the_saddle": "Si–H 2.06 Å", "log10_prefactor": 13.6}, {"step": "SiH* → Si* + H*", "times": "1/2", "rev-vdW-DF2": [0.19, 0.45, 8.9, 9.7, 10.2], "r²SCAN+rVV10": [0.19, 0.49, 8.4, 9.3, 9.9], "optB88-vdW": [0.23, 0.49, 8.5, 9.3, 9.9], "RPBE": [0.3, 0.55, 7.9, 8.8, 9.4], "bonds_at_the_saddle": "Si–H 2.04 Å", "log10_prefactor": 13.6}, {"step": "2 H* → H2*", "rev-vdW-DF2": [0.37, 0.91, 4.5, 6.2, 7.4], "r²SCAN+rVV10": [0.67, 1.01, 3.6, 5.4, 6.7], "optB88-vdW": [0.27, 0.94, 4.3, 6.0, 7.2], "RPBE": [0.19, 0.94, 4.3, 6.0, 7.2], "bonds_at_the_saddle": "H–H 1.00 Å", "log10_prefactor": 14.2}, {"step": "H2* → H2(g)", "rev-vdW-DF2": [0.04, 0.04, 11.2, 11.1, 11.0], "r²SCAN+rVV10": [0.05, 0.05, 11.1, 11.1, 11.0], "optB88-vdW": [0.05, 0.05, 11.1, 11.0, 11.0], "RPBE": [-0.02, 0.0, 11.9, 11.6, 11.5], "log10_prefactor": 11.4}]}]}, "competing_reactions": {"fastest_steps_of_each_reactant_and_ligand": {"CuCl*": [{"step": "CuCl* + Si* → Cu* + SiCl*", "note": "Its top is the highest of several saddles.", "rev-vdW-DF2": [-0.2, 0.0, 13.0, 13.1, 13.1], "r²SCAN+rVV10": [-0.09, 0.0, 12.8, 12.8, 12.8], "optB88-vdW": [-0.18, 0.0, 13.0, 13.1, 13.1], "RPBE": [-0.46, 0.0, 13.0, 13.1, 13.1], "bonds_at_the_saddle": "Cu–Cl 2.12 Å, Cl–Si 3.09 Å", "log10_prefactor": 13.1}, {"step": "CuCl* → Cu* + Cl*", "values": "as above"}, {"step": "CuCl* + SiH3* → Cu* + SiH3Cl*", "note": "Its top is the highest of several saddles.", "rev-vdW-DF2": [0.55, 0.57, 5.8, 6.8, 7.5], "r²SCAN+rVV10": [0.64, 0.67, 4.7, 5.9, 6.8], "optB88-vdW": [0.61, 0.62, 5.2, 6.3, 7.1], "RPBE": [0.54, 0.56, 5.8, 6.9, 7.5], "bonds_at_the_saddle": "Cu–Cl 3.88 Å, Cl–Si 2.11 Å", "log10_prefactor": 11.8}, {"step": "CuCl* → CuCl(g)", "rev-vdW-DF2": [2.44, 2.44, -9.7, -5.3, -2.2], "r²SCAN+rVV10": [2.93, 2.93, -14.9, -9.6, -5.9], "optB88-vdW": [2.47, 2.47, -9.9, -5.5, -2.4], "RPBE": [1.69, 1.69, -1.7, 1.3, 3.4], "log10_prefactor": 16.2}], "SiH4*": [{"step": "SiH4* → SiH3* + H*", "values": "as above"}, {"step": "SiH4* → SiH4(g)", "rev-vdW-DF2": [0.28, 0.28, 12.5, 12.9, 13.1], "r²SCAN+rVV10": [0.64, 0.64, 8.6, 9.7, 10.5], "optB88-vdW": [0.17, 0.17, 13.0, 13.1, 13.1], "RPBE": [-0.36, 0.0, 13.0, 13.1, 13.1], "log10_prefactor": 15.4}, {"step": "SiH4* + Cl* → SiH3* + HCl*", "rev-vdW-DF2": [0.67, 0.87, 4.6, 6.0, 7.1], "r²SCAN+rVV10": [0.99, 1.02, 3.0, 4.7, 6.0], "optB88-vdW": [0.63, 0.92, 4.0, 5.6, 6.7], "RPBE": [0.28, 0.84, 4.9, 6.3, 7.3], "bonds_at_the_saddle": "Si–H 2.05 Å, H–Cl 1.55 Å", "log10_prefactor": 13.7}]}, "the_precursor_alone": {"about": "One dose and purge of the precursor on the clean face at 400 °C, in rev-vdW-DF2's simulation.", "gases_given_off_less_taken_up_per_nm2": {"[CuCl]3(g)": -1.6, "[CuCl]4(g)": -0.59, "CuCl(g)": -0.21}, "left_on_each_nm2": {"Cl*": 7.4}, "one_of_its_routes": "[CuCl]3(g) → 3 Cu(s) + 3 Cl*", "steps": [{"step": "[CuCl]3(g) → 3 CuCl*", "values": "as above"}, {"step": "CuCl* → Cu* + Cl*", "times": "3", "values": "as above"}, {"step": "Cu* → Cu(s)", "times": "3", "values": "as above"}]}, "by_thermodynamics": {"about": "Each reactant's most favourable overall reaction by itself or with the film, whatever its rate, among the calculated solids and this network's gases, by rev-vdW-DF2's free energy at 300 °C.", "[CuCl]3": {"reaction": "[CuCl]4(g) → 4 CuCl(s)", "electronic energy, and free energy at 200, 300 and 400 °C with each gas at 1 bar, in eV": {"rev-vdW-DF2": [-1.08, -0.29, -0.14, 0.01], "r²SCAN+rVV10": [-1.72, -0.92, -0.77, -0.62], "optB88-vdW": [-1.43, -0.63, -0.48, -0.33], "RPBE": [1.23, 2.03, 2.17, 2.32]}, "agreement": "The functionals disagree on the sign at 300 °C, where they differ by up to 2.94 eV, or 330% of its mean size."}, "SiH4": {"reaction": "15/4 Cu(s) + SiH4(g) → 1/4 Cu15Si4(s) + 2 H2(g)", "electronic energy, and free energy at 200, 300 and 400 °C with each gas at 1 bar, in eV": {"rev-vdW-DF2": [-0.49, -1.08, -1.19, -1.31], "r²SCAN+rVV10": [-0.6, -1.19, -1.3, -1.42], "optB88-vdW": [-0.25, -0.84, -0.95, -1.07], "RPBE": [-0.31, -0.9, -1.01, -1.13]}, "agreement": "The functionals agree on the sign at 300 °C, where they differ by up to 0.35 eV, or 31% of its mean size."}}, "decomposition_in_the_gas": {"method": "Single points in Gaussian bases in our DFT code, on PBE0-D3(BJ) structures, for the single steps that a search with the learned potential OrbMol-v2 found likeliest. Saddles have transition-state theory's rates, and bonds that break without one a ceiling, from rejoining at every collision. The rates are for 10 Pa of the vapour in 100 Pa of N2, and are forward ones alone, so less is lost where the products rejoin. Surfaces, chains and routes of several steps aren't counted, and can be far faster. Against 5 measured rates of silanes' and aluminium alkyls' eliminations at high pressure, the rates were off by a mean factor of 18.1 in ωB97M-V, 19.8 in PBE0-D3(BJ) and 86.0 in r²SCAN-D4. As free-energy barriers, in ωB97M-V, 8 differences between them of over 0.2 eV (0.68 on average) were 29% off, and 100% had the right sign. So ωB97M-V missed our pass mark (tenfold, with differences under 50% off and 85% right in sign). No transition metal's rate was checked, nor the slowing at low pressure. These rates aren't in the simulation.", "[CuCl]3": {"fastest_at_400_°C": "CuCl → Cu + Cl", "doubts": ["These are the rates of the route through single CuCl alone, and neither the vapour's rate nor a ceiling on it: at 300 °C it's mostly oligomers, which may decompose far faster by themselves."], "log10 of the calculated channels' forward rate per second at 200, 300 and 400 °C": {"ωB97M-V": [-45.8, -35.2, -27.9], "PBE0-D3(BJ)": [-34.2, -27.0], "r²SCAN-D4": [-48.6, -37.5, -29.8], "ωB97M(2)": [-47.5, -36.6, -29.0]}, "notes_on_the_results": {"doubts": ["The splitting of Cu2Cl2 or Cu3Cl3 or Cu4Cl4 isn't counted as decomposition. In ωB97M-V, under 0.1% of the formula units in 10 Pa are single CuCl at 100 °C, and under 0.1% at 400 °C. The total lacks their reactions with each other, and the oligomers' own channels."]}}, "SiH4": {"fastest_at_400_°C": "SiH4 → SiH2 + H2", "doubts": ["This molecule is one of the check's. At 837 °C and high pressure, ωB97M-V's rate for single molecules is 7.4 times too slow."], "log10 of the calculated channels' forward rate per second at 200, 300 and 400 °C": {"ωB97M-V": [-13.9, -9.4, -6.3], "PBE0-D3(BJ)": [-14.8, -10.2, -6.9], "r²SCAN-D4": [-15.2, -10.5, -7.2], "ωB97M(2)": [-14.9, -10.2, -7.0], "CCSD(T)": [-14.4, -9.8, -6.7]}}}}, "simulated_growth": {"about": "Simulated every 25 °C. Growth is the metal's atoms a nm² in the last cycle, and counts from 0.15. It's unlimited, as in chemical vapour deposition, if it's over 30 or if a dose of the precursor by itself still deposits over a quarter as much after 200 to 1,900 s of it, on the shared steps, which lack any traps or routes that this cycle's add. That deposit may then still be changing, by tenfold or more. What one reactant deposits otherwise is named at about that share, and etching is a net loss of the metal. Such rates assume an endless supply of gas. Self-limited growth needn't be saturated, since the cycle may clear the residues that stop a reactant by itself. A window is where growth is self-limited, the metal's share of the deposit is within 9 at.% of the film's, the precursor doesn't go on depositing with its residues, and no foreign solid is named. One is named only if it's favoured at the end of every dose (in unlimited growth, of the precursor's), among the elements and the incomplete set of compounds, nearly all binary, that were calculated. The face also has to hold over one atom a nm² of each of its foreign elements, even if only in whole ligands, so a solid may be favoured within a window too. Of several, the one that gains most for each of its atoms is named, though another may be more stable. All four functionals put every checked deposition from a halide, a carbonyl or RuO4 too far uphill, by about half of its enthalpy's mean size, so a lack of growth, or etching, may be false even where they agree.", "doubt": "For this halide the functionals may err downhill. rev-vdW-DF2's enthalpy of 1/4 [CuCl]4(g) → Cu(s) + 1/2 Cl2(g) at 25 °C is 0.72 eV, 28% under ωB97M-V's 1.00 (which uses the metal's measured sublimation), and optB88-vdW's is near it. So their growth, above all by the precursor alone, may be false or begin too cold. In rev-vdW-DF2 CuCl's dose is over 10,000 times its vapour pressure at 50 °C, so it would probably just condense there. The model doesn't let it, so any growth there may be false. At 175 to 400 °C in rev-vdW-DF2; 325 to 400 °C in r²SCAN+rVV10; 100 to 400 °C in optB88-vdW; 300 to 325 °C in RPBE growth counts as unlimited only because it's over 30 atoms a nm². It may be saturated, since one layer of Si or B can reduce about 70. Growth counts as self-limited at 350 to 650 °C in RPBE, though it's unlimited at a lower temperature. Only thresholds tell the two apart, so it may still rise in step with the dose.", "rev-vdW-DF2": {"°C": [100, 150, 200, 250, 300, 350, 400], "Cu in a cycle": [3.1, 30, 36, 39, 42, 42, 41], "Cu from the precursor alone": [0, 0, 0, 0, 0, 0, 0.013]}, "r²SCAN+rVV10": {"outcomes": {"50 to 100 °C": "no growth of Cu, with solid Si favoured", "125 °C": "self-limited growth, with solid Si favoured", "150 to 300 °C": "self-limited growth, with solid Cu15Si4 favoured", "325 °C": "unlimited growth, with solid Cu15Si4 favoured", "350 to 650 °C": "unlimited growth"}, "°C": [100, 150, 200, 250, 300, 350, 400], "Cu in a cycle": [0.1, 0.51, 0.91, 3.0, 19, 49, 49], "Cu from the precursor alone": [0, 0, 0, 0, 0, 0, 0], "at_100_°C_where_the_cycles_give_no_growth": {"left_on_each_nm2": {"Si*": 14, "Cl*": 7.3, "H*": 0.079}}}, "optB88-vdW": {"outcomes": {"50 to 75 °C": "self-limited growth, with solid Si favoured", "100 °C": "unlimited growth, with solid Si favoured", "125 to 650 °C": "unlimited growth"}, "°C": [100, 150, 200, 250, 300, 350, 400], "Cu in a cycle": [37, 39, 38, 42, 43, 43, 42], "Cu from the precursor alone": [0, 0, 0, 0, 0, 0, 0]}, "RPBE": {"outcomes": {"50 °C": "no growth of Cu", "75 to 275 °C": "self-limited growth", "300 to 325 °C": "unlimited growth", "350 to 650 °C": "self-limited growth"}, "°C": [100, 150, 200, 250, 300, 350, 400], "Cu in a cycle": [0.9, 3.9, 10, 19, 32, 30, 29], "Cu from the precursor alone": [0, 0, 0, -0.013, 0, 0, 0], "at_50_°C_where_the_cycles_give_no_growth": {"left_on_each_nm2": {"Cl*": 4.4, "H*": 0.25, "Si*": 0.066}, "most_limiting_step": "SiH4* → SiH3* + H*, in the dose and purge of SiH4. Its barrier on the bare face is 0.04 eV. Made ten times faster both ways, it raises the growth a few cycles later from 0.14 to 0.25, the most of 10 tried that pile up no residue. Over the last 20 of 200 more cycles the mean growth is 0.25 with that haste, and 0.14 without."}}, "rev-vdW-DF2, if every adsorbate crowds every other": {"50 to 350 °C": "no growth of Cu, with solid Si favoured", "375 to 650 °C": "unlimited growth"}, "rev-vdW-DF2, if a metal atom can join or leave the film with one halogen, as at a kink": {"50 to 150 °C": "self-limited growth, with solid Cu15Si4 favoured", "175 to 650 °C": "unlimited growth"}}, "one_simulated_cycle": {"about": "Cycle 5 of rev-vdW-DF2's simulation at 100 °C, on each nm². Only the largest amounts are given.", "doses": [{"dose": "[CuCl]3", "gases_given_off_less_taken_up": {"[CuCl]3(g)": -0.89, "SiCl2(g)": 0.86, "[CuCl]4(g)": -0.11, "SiHCl3(g)": 0.0094, "SiCl4(g)": 0.0081}, "left_after_its_purge": {"Si*": 13, "Cl*": 6.8, "SiCl3*": 0.24}}, {"dose": "SiH4", "gases_given_off_less_taken_up": {"H2(g)": 2.5, "SiH4(g)": -1.6, "SiH2Cl2(g)": 0.54, "SiH3Cl(g)": 0.07, "SiCl2(g)": 0.054, "SiHCl3(g)": 0.015}, "left_after_its_purge": {"Si*": 14, "Cl*": 6.2}}]}, "simulated_window_up_to_400_°C": {"rev-vdW-DF2": "none", "r²SCAN+rVV10": "none", "optB88-vdW": "none", "RPBE": "75 to 275 and 350 to 400 °C", "agreement": "The functionals disagree on whether there is one.", "rev-vdW-DF2, if every adsorbate crowds every other": "none", "rev-vdW-DF2, if a metal atom can join or leave the film with one halogen, as at a kink": "none", "self-limited growth, without the window's other conditions": {"rev-vdW-DF2": "50 to 150 °C", "r²SCAN+rVV10": "125 to 300 °C", "optB88-vdW": "50 to 75 °C", "RPBE": "75 to 275 and 350 to 400 °C"}}}